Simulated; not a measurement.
{"formula": "Ca2MnVO7", "space_group": "Cm", "property": "Bader charges", "method": {"name": "r²SCAN+U (U = 1.7 eV on Mn and 1 eV on V), with Bader's analysis of the density", "program": "our DFT code", "known_error": "In our tests on over 100 crystals, our DFT code's and VASP's mean charges of an element differed by 0.01 e in the median, and by about 0.3 e at most, in perchlorates, where our DFT code's match a calculation with all the electrons."}, "notes": ["Sites are numbered by element in the order of the structure's list, and are given only where an element's atoms differ by 0.05 e or more.", "A Bader charge is not an oxidation state: in a salt it's usually smaller, and in an alloy it also counts how the atoms share the space.", "Our own script averages the atoms' charges, and gives any maximum of the density on a bond between two like atoms of a non-metal or metalloid to those atoms.", "The remaining notes are on the crystal's structure and ground state.", "In our tests on oxides, the gap in r²SCAN with a U missed measured ones by 0.5 eV on average, and was about as often too wide as too narrow.", "r²SCAN+U can choose the wrong magnetic order, or give one to a crystal that really has none."], "structure": {"cell": {"a": 7.17, "b": 9.272, "c": 4.909, "beta": 101.78}, "sites": [["Ca", "4b", 0, 0.1949, 0], ["Mn", "2a", 0.2696, 0, 0.5907], ["V", "2a", 0.7195, 0, 0.4127], ["O", "2a", 0.1206, 0, 0.2827], ["O", "2a", 0.4958, 0, 0.5069], ["O", "2a", 0.8861, 0, 0.712], ["O", "4b", 0.2386, 0.3502, 0.2216], ["O", "4b", 0.2611, 0.1503, 0.7746]], "relaxed_in": "r²SCAN+U (U = 1.7 eV on Mn and 1 eV on V)", "starting_structure": "a calculated one from the Open Quantum Materials Database"}, "values": {"mean_charges_e": {"Ca": 1.65, "Mn": 2.03, "V": 2.3, "O": -1.09}, "charges_of_unlike_sites_e": {"O1": -1.05, "O2": -1.08, "O3": -1.13, "O4": -1.14, "O5": -1.05}, "mean_basin_volumes_Å3": {"Ca": 12.5, "Mn": 7.6, "V": 7.5, "O": 17.1}}, "ground_state": {"method": "r²SCAN+U", "program": "our DFT code", "energy_above_hull_meV_per_atom": 98, "magnetic_order": "antiferromagnetic"}, "run_times": {"this_property": ["Our DFT code, r²SCAN+U single point with Bader charges (22 atoms, 128 k-points, spin-polarised): 45 s on 16 vCPUs (AMD EPYC)."]}}